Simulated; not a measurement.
{"formula": "K3BiF8", "space_group": "C2/c", "property": "electric field gradients and quadrupole couplings", "method": {"name": "r²SCAN", "program": "dft", "known_error": "In our tests on 74 crystals, 83 quadrupole couplings of various elements lay typically 10% from the measured ones, and within 25% four times in five, though small ones can be far off."}, "notes": ["The gradients are for atoms at rest. Vzz is the tensor's principal value of largest size. A coupling is the size of eQVzz/h, for the isotope's tabulated quadrupole moment Q (Stone, IAEA, INDC(NDS)-0833, 2021, and for Bi arXiv:2503.19488). A site's number counts its element's sites in the structure's order. The gradients are calculated with harder PAW data than usual, which can change the gradients at elements other than Bi by about a tenth.", "Spin–orbit coupling is left out, which can move the gradients at and beside Bi. In our tests it moved some heavy elements' by next to nothing, and Bi's in Bi₂Se₃ by over half.", "The remaining notes are on the crystal's structure and ground state.", "The gap of a halide in r²SCAN is typically 25 to 35% too narrow, by our tests."], "caution": "Some of these results are doubtful; see the notes after them.", "structure": {"cell": {"a": 12.413, "b": 6.149, "c": 12.223, "beta": 121.08}, "sites": [["K", "4a", 0, 0, 0], ["K", "8f", 0.2197, 0.4896, 0.1046], ["Bi", "4e", 0, 0.4335, 0.25], ["F", "8f", 0.0094, 0.3738, 0.6127], ["F", "8f", 0.11, 0.2348, 0.4108], ["F", "8f", 0.122, 0.2497, 0.2111], ["F", "8f", 0.172, 0.3974, 0.8514]], "relaxed_in": "r²SCAN", "starting_structure": "a guess, made by putting other elements into another crystal's structure, and relaxing or resizing it with learned potentials"}, "values": {"sites": {"K1": {"Vzz_1e21_V_per_m2": -3.36, "asymmetry": 0.67, "isotope": "39K", "quadrupole_coupling_size_MHz": 4.9, "highest_NQR_line_MHz": 2.63}, "K2": {"Vzz_1e21_V_per_m2": -1.37, "asymmetry": 0.88, "isotope": "39K", "quadrupole_coupling_size_MHz": 1.99, "highest_NQR_line_MHz": 1.12}, "Bi": {"Vzz_1e21_V_per_m2": 11.7, "asymmetry": 0.44, "Vzz_axis": "along b", "isotope": "209Bi", "quadrupole_coupling_size_MHz": 119, "highest_NQR_line_MHz": 19.6}, "F1": {"Vzz_1e21_V_per_m2": 14.6, "asymmetry": 0.08}, "F2": {"Vzz_1e21_V_per_m2": 14.4, "asymmetry": 0.19}, "F3": {"Vzz_1e21_V_per_m2": 13.9, "asymmetry": 0.11}, "F4": {"Vzz_1e21_V_per_m2": 15.5, "asymmetry": 0.05}}}, "ground_state": {"method": "r²SCAN", "program": "dft", "energy_above_hull_meV_per_atom": 0, "magnetic_order": "none"}, "notes_on_the_results": {"notes": ["By Löwdin's projections, Bi's p orbital along the axis of Vzz holds 0.46 electrons, and the two across it 0.48 each on average. These counts move charge from anions to cations, so they compare only between sites with like neighbours, and to about 0.03 electron. In our tests an imbalance of under 0.2 electron followed the gradient poorly.", "Where the asymmetry is near 1, Vzz's sign and axis say little."]}, "run_times": {"this_property": ["r²SCAN single point with electric field gradients (24 atoms, 96 k-points, 800 eV cutoff): 24 s on 16 vCPUs (Intel Xeon).", "r²SCAN single point (24 atoms, 96 k-points): 7 s on 16 vCPUs (AMD EPYC).", "Together these used 8.3 vCPU-minutes."]}}